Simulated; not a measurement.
{"series": "A molecule breaks one of a surface atom's bonds (the proton's relay: none; the surface: α-cristobalite SiO₂(101) with 4.9 single silanols per nm²; the site: 1; the bond: to *O (a back bond); the atom's end groups: F₃; the atom's bonds to the solid: 1; the earlier steps: 2 × HF)", "what_changes": "the etchant", "about": "These values are gathered from the members' own records, and the series may have further members that aren't given here. A pair of members is compared in the methods that have both. The methods disagree on it if two put it in opposite orders, each by more than any stated margin, and it's otherwise too close to tell if one is within that margin. Signs are counted likewise. A percentage is null where the mean size is within the margin. Agreement between methods doesn't show that they're right.", "quantities": [{"quantity": "the barrier from the lowest earlier minimum on the surface to the saddle, in eV", "methods_and_checks": ["Plane-wave PAW DFT on slabs in the DFT code, with no zero-point terms. A learned potential proposed the structures, r²SCAN+rVV10 converged them, and any other method is a single point on those. Where 17 saddles from the same search were set against experiments, mostly for small molecules on silicon and metals, r²SCAN+rVV10's energy from the gas was off by 0.38 eV on average (70% of their mean size), and too low in 16. Against seven measured activation energies of eliminations from silanes, halodisilanes and germanes in the gas, r²SCAN+rVV10 with zero-point terms was off by 0.18 eV on average (8%), and missed our mark on the changes between like reactions (0.28 eV off, or about 100% of their mean size). On those molecules ωB97M-V (7%) and CCSD(T) (5%) met our marks. The highest step of one atom's removal didn't predict the measured activation energies of eight whole etches of Si and SiO₂, and missed our mark. Three of those, all by halogens or their atoms, had a stage for which no path to a stable product was found, and the other five were off by 0.8 eV on average (about 80%). RPBE has no dispersion term, so can put a state that dispersion binds, as it does a large adsorbed molecule, far too high. The methods' agreement is therefore also counted without it. A value “on a cluster” is a hybrid's on the slab, corrected to the named method on a cluster that is cut from it, and so isn't independent of that hybrid's."], "members": [{"member": "HCl", "r²SCAN+rVV10": 1.34, "CCSD(T) on a cluster": 1.54, "HSE06-D3(BJ)": 1.48, "rev-vdW-DF2": 1.36, "RPBE": 1.69, "ωB97M-V": 1.42}, {"member": "HF", "r²SCAN+rVV10": 1.3, "CCSD(T) on a cluster": 1.44, "HSE06-D3(BJ)": 1.41, "rev-vdW-DF2": 1.35, "RPBE": 1.48, "ωB97M-V": 1.33}, {"member": "H₂O", "r²SCAN+rVV10": 1.34, "CCSD(T) on a cluster": 1.51, "HSE06-D3(BJ)": 1.36, "rev-vdW-DF2": 1.32, "RPBE": 1.41, "ωB97M-V": 1.41}], "agreement": {"margin": 0.03, "all methods but CCSD(T) on a cluster and RPBE": {"on_each_member's_sign": {"agree": 3, "disagree": 0}, "on_each_pair's_order": {"agree": 0, "disagree": 1, "too_close_to_tell": 2}}, "all methods": {"on_each_member's_sign": {"agree": 3, "disagree": 0}, "on_each_pair's_order": {"agree": 0, "disagree": 1, "too_close_to_tell": 2}}, "HSE06-D3(BJ) against r²SCAN+rVV10": {"on_each_member's_sign": {"agree": 3, "disagree": 0}, "on_each_pair's_order": {"agree": 1, "disagree": 1, "too_close_to_tell": 1}, "mean_difference": 0.09, "mean_absolute_difference_as_percent_of_the_mean_size": 6.8, "mean_absolute_difference_in_changes_between_members_as_percent_of_their_mean_size": null}, "rev-vdW-DF2 against r²SCAN+rVV10": {"on_each_member's_sign": {"agree": 3, "disagree": 0}, "on_each_pair's_order": {"agree": 0, "disagree": 0, "too_close_to_tell": 3}, "mean_difference": 0.0167, "mean_absolute_difference_as_percent_of_the_mean_size": 2.3, "mean_absolute_difference_in_changes_between_members_as_percent_of_their_mean_size": null}, "ωB97M-V against r²SCAN+rVV10": {"on_each_member's_sign": {"agree": 3, "disagree": 0}, "on_each_pair's_order": {"agree": 2, "disagree": 0, "too_close_to_tell": 1}, "mean_difference": 0.06, "mean_absolute_difference_as_percent_of_the_mean_size": 4.5, "mean_absolute_difference_in_changes_between_members_as_percent_of_their_mean_size": null}, "CCSD(T) on a cluster against r²SCAN+rVV10": {"on_each_member's_sign": {"agree": 3, "disagree": 0}, "on_each_pair's_order": {"agree": 2, "disagree": 0, "too_close_to_tell": 1}, "mean_difference": 0.17, "mean_absolute_difference_as_percent_of_the_mean_size": 12.8, "mean_absolute_difference_in_changes_between_members_as_percent_of_their_mean_size": null}, "RPBE against r²SCAN+rVV10": {"on_each_member's_sign": {"agree": 3, "disagree": 0}, "on_each_pair's_order": {"agree": 1, "disagree": 1, "too_close_to_tell": 1}, "mean_difference": 0.2, "mean_absolute_difference_as_percent_of_the_mean_size": 15.1, "mean_absolute_difference_in_changes_between_members_as_percent_of_their_mean_size": null}}}, {"quantity": "the largest rise on the whole way from the reactants to the products, any desorption included, in eV", "methods_and_checks": ["Plane-wave PAW DFT on slabs in the DFT code, with no zero-point terms. A learned potential proposed the structures, r²SCAN+rVV10 converged them, and any other method is a single point on those. Where 17 saddles from the same search were set against experiments, mostly for small molecules on silicon and metals, r²SCAN+rVV10's energy from the gas was off by 0.38 eV on average (70% of their mean size), and too low in 16. Against seven measured activation energies of eliminations from silanes, halodisilanes and germanes in the gas, r²SCAN+rVV10 with zero-point terms was off by 0.18 eV on average (8%), and missed our mark on the changes between like reactions (0.28 eV off, or about 100% of their mean size). On those molecules ωB97M-V (7%) and CCSD(T) (5%) met our marks. The highest step of one atom's removal didn't predict the measured activation energies of eight whole etches of Si and SiO₂, and missed our mark. Three of those, all by halogens or their atoms, had a stage for which no path to a stable product was found, and the other five were off by 0.8 eV on average (about 80%). RPBE has no dispersion term, so can put a state that dispersion binds, as it does a large adsorbed molecule, far too high. The methods' agreement is therefore also counted without it. A value “on a cluster” is a hybrid's on the slab, corrected to the named method on a cluster that is cut from it, and so isn't independent of that hybrid's."], "members": [{"member": "HCl", "r²SCAN+rVV10": 1.34, "CCSD(T) on a cluster": 1.54, "HSE06-D3(BJ)": 1.48, "rev-vdW-DF2": 1.36, "RPBE": 1.69, "ωB97M-V": 1.42}, {"member": "HF", "r²SCAN+rVV10": 1.3, "CCSD(T) on a cluster": 1.44, "HSE06-D3(BJ)": 1.41, "rev-vdW-DF2": 1.35, "RPBE": 1.48, "ωB97M-V": 1.33}, {"member": "H₂O", "r²SCAN+rVV10": 1.34, "CCSD(T) on a cluster": 1.51, "HSE06-D3(BJ)": 1.36, "rev-vdW-DF2": 1.32, "RPBE": 1.41, "ωB97M-V": 1.41}], "agreement": {"margin": 0.03, "all methods but CCSD(T) on a cluster and RPBE": {"on_each_member's_sign": {"agree": 3, "disagree": 0}, "on_each_pair's_order": {"agree": 0, "disagree": 1, "too_close_to_tell": 2}}, "all methods": {"on_each_member's_sign": {"agree": 3, "disagree": 0}, "on_each_pair's_order": {"agree": 0, "disagree": 1, "too_close_to_tell": 2}}, "HSE06-D3(BJ) against r²SCAN+rVV10": {"on_each_member's_sign": {"agree": 3, "disagree": 0}, "on_each_pair's_order": {"agree": 1, "disagree": 1, "too_close_to_tell": 1}, "mean_difference": 0.09, "mean_absolute_difference_as_percent_of_the_mean_size": 6.8, "mean_absolute_difference_in_changes_between_members_as_percent_of_their_mean_size": null}, "rev-vdW-DF2 against r²SCAN+rVV10": {"on_each_member's_sign": {"agree": 3, "disagree": 0}, "on_each_pair's_order": {"agree": 0, "disagree": 0, "too_close_to_tell": 3}, "mean_difference": 0.0167, "mean_absolute_difference_as_percent_of_the_mean_size": 2.3, "mean_absolute_difference_in_changes_between_members_as_percent_of_their_mean_size": null}, "ωB97M-V against r²SCAN+rVV10": {"on_each_member's_sign": {"agree": 3, "disagree": 0}, "on_each_pair's_order": {"agree": 2, "disagree": 0, "too_close_to_tell": 1}, "mean_difference": 0.06, "mean_absolute_difference_as_percent_of_the_mean_size": 4.5, "mean_absolute_difference_in_changes_between_members_as_percent_of_their_mean_size": null}, "CCSD(T) on a cluster against r²SCAN+rVV10": {"on_each_member's_sign": {"agree": 3, "disagree": 0}, "on_each_pair's_order": {"agree": 2, "disagree": 0, "too_close_to_tell": 1}, "mean_difference": 0.17, "mean_absolute_difference_as_percent_of_the_mean_size": 12.8, "mean_absolute_difference_in_changes_between_members_as_percent_of_their_mean_size": null}, "RPBE against r²SCAN+rVV10": {"on_each_member's_sign": {"agree": 3, "disagree": 0}, "on_each_pair's_order": {"agree": 1, "disagree": 1, "too_close_to_tell": 1}, "mean_difference": 0.2, "mean_absolute_difference_as_percent_of_the_mean_size": 15.1, "mean_absolute_difference_in_changes_between_members_as_percent_of_their_mean_size": null}}}, {"quantity": "the saddle's energy from the gas, in eV", "methods_and_checks": ["Plane-wave PAW DFT on slabs in the DFT code, with no zero-point terms. A learned potential proposed the structures, r²SCAN+rVV10 converged them, and any other method is a single point on those. Where 17 saddles from the same search were set against experiments, mostly for small molecules on silicon and metals, r²SCAN+rVV10's energy from the gas was off by 0.38 eV on average (70% of their mean size), and too low in 16. Against seven measured activation energies of eliminations from silanes, halodisilanes and germanes in the gas, r²SCAN+rVV10 with zero-point terms was off by 0.18 eV on average (8%), and missed our mark on the changes between like reactions (0.28 eV off, or about 100% of their mean size). On those molecules ωB97M-V (7%) and CCSD(T) (5%) met our marks. The highest step of one atom's removal didn't predict the measured activation energies of eight whole etches of Si and SiO₂, and missed our mark. Three of those, all by halogens or their atoms, had a stage for which no path to a stable product was found, and the other five were off by 0.8 eV on average (about 80%). RPBE has no dispersion term, so can put a state that dispersion binds, as it does a large adsorbed molecule, far too high. The methods' agreement is therefore also counted without it. A value “on a cluster” is a hybrid's on the slab, corrected to the named method on a cluster that is cut from it, and so isn't independent of that hybrid's."], "members": [{"member": "HCl", "r²SCAN+rVV10": 0.85, "CCSD(T) on a cluster": 1.11, "HSE06-D3(BJ)": 0.99, "rev-vdW-DF2": 0.9, "RPBE": 1.51, "ωB97M-V": 0.99}, {"member": "HF", "r²SCAN+rVV10": 0.56, "CCSD(T) on a cluster": 0.84, "HSE06-D3(BJ)": 0.76, "rev-vdW-DF2": 0.66, "RPBE": 1.11, "ωB97M-V": 0.71}, {"member": "H₂O", "r²SCAN+rVV10": 0.64, "CCSD(T) on a cluster": 0.9, "HSE06-D3(BJ)": 0.74, "rev-vdW-DF2": 0.68, "RPBE": 1.15, "ωB97M-V": 0.78}], "agreement": {"margin": 0.03, "all methods but CCSD(T) on a cluster and RPBE": {"on_each_member's_sign": {"agree": 3, "disagree": 0}, "on_each_pair's_order": {"agree": 2, "disagree": 0, "too_close_to_tell": 1}}, "all methods": {"on_each_member's_sign": {"agree": 3, "disagree": 0}, "on_each_pair's_order": {"agree": 2, "disagree": 0, "too_close_to_tell": 1}}, "HSE06-D3(BJ) against r²SCAN+rVV10": {"on_each_member's_sign": {"agree": 3, "disagree": 0}, "on_each_pair's_order": {"agree": 2, "disagree": 0, "too_close_to_tell": 1}, "mean_difference": 0.147, "mean_absolute_difference_as_percent_of_the_mean_size": 21.5, "mean_absolute_difference_in_changes_between_members_as_percent_of_their_mean_size": 34.5}, "rev-vdW-DF2 against r²SCAN+rVV10": {"on_each_member's_sign": {"agree": 3, "disagree": 0}, "on_each_pair's_order": {"agree": 2, "disagree": 0, "too_close_to_tell": 1}, "mean_difference": 0.0633, "mean_absolute_difference_as_percent_of_the_mean_size": 9.3, "mean_absolute_difference_in_changes_between_members_as_percent_of_their_mean_size": 20.7}, "ωB97M-V against r²SCAN+rVV10": {"on_each_member's_sign": {"agree": 3, "disagree": 0}, "on_each_pair's_order": {"agree": 3, "disagree": 0}, "mean_difference": 0.143, "mean_absolute_difference_as_percent_of_the_mean_size": 21.0, "mean_absolute_difference_in_changes_between_members_as_percent_of_their_mean_size": 3.4}, "CCSD(T) on a cluster against r²SCAN+rVV10": {"on_each_member's_sign": {"agree": 3, "disagree": 0}, "on_each_pair's_order": {"agree": 3, "disagree": 0}, "mean_difference": 0.267, "mean_absolute_difference_as_percent_of_the_mean_size": 39.0, "mean_absolute_difference_in_changes_between_members_as_percent_of_their_mean_size": 6.9}, "RPBE against r²SCAN+rVV10": {"on_each_member's_sign": {"agree": 3, "disagree": 0}, "on_each_pair's_order": {"agree": 3, "disagree": 0}, "mean_difference": 0.573, "mean_absolute_difference_as_percent_of_the_mean_size": 83.9, "mean_absolute_difference_in_changes_between_members_as_percent_of_their_mean_size": 51.7}}}, {"quantity": "the adsorption energy, in eV", "methods_and_checks": ["Plane-wave PAW DFT on slabs in the DFT code, with no zero-point terms. A learned potential proposed the structures, r²SCAN+rVV10 converged them, and any other method is a single point on those. Where 17 saddles from the same search were set against experiments, mostly for small molecules on silicon and metals, r²SCAN+rVV10's energy from the gas was off by 0.38 eV on average (70% of their mean size), and too low in 16. Against seven measured activation energies of eliminations from silanes, halodisilanes and germanes in the gas, r²SCAN+rVV10 with zero-point terms was off by 0.18 eV on average (8%), and missed our mark on the changes between like reactions (0.28 eV off, or about 100% of their mean size). On those molecules ωB97M-V (7%) and CCSD(T) (5%) met our marks. The highest step of one atom's removal didn't predict the measured activation energies of eight whole etches of Si and SiO₂, and missed our mark. Three of those, all by halogens or their atoms, had a stage for which no path to a stable product was found, and the other five were off by 0.8 eV on average (about 80%). RPBE has no dispersion term, so can put a state that dispersion binds, as it does a large adsorbed molecule, far too high. The methods' agreement is therefore also counted without it. A value “on a cluster” is a hybrid's on the slab, corrected to the named method on a cluster that is cut from it, and so isn't independent of that hybrid's."], "members": [{"member": "HCl", "CCSD(T) on a cluster": -0.43, "HSE06-D3(BJ)": -0.5, "rev-vdW-DF2": -0.46, "RPBE": -0.18, "ωB97M-V": -0.43}, {"member": "HF", "r²SCAN+rVV10": -0.74, "CCSD(T) on a cluster": -0.6, "HSE06-D3(BJ)": -0.64, "rev-vdW-DF2": -0.69, "RPBE": -0.38, "ωB97M-V": -0.62}, {"member": "H₂O", "r²SCAN+rVV10": -0.7, "CCSD(T) on a cluster": -0.61, "HSE06-D3(BJ)": -0.62, "rev-vdW-DF2": -0.64, "RPBE": -0.26, "ωB97M-V": -0.63}]}, {"quantity": "the reaction energy, in eV", "methods_and_checks": ["Plane-wave PAW DFT on slabs in the DFT code, with no zero-point terms. A learned potential proposed the structures, r²SCAN+rVV10 converged them, and any other method is a single point on those. Where 17 saddles from the same search were set against experiments, mostly for small molecules on silicon and metals, r²SCAN+rVV10's energy from the gas was off by 0.38 eV on average (70% of their mean size), and too low in 16. Against seven measured activation energies of eliminations from silanes, halodisilanes and germanes in the gas, r²SCAN+rVV10 with zero-point terms was off by 0.18 eV on average (8%), and missed our mark on the changes between like reactions (0.28 eV off, or about 100% of their mean size). On those molecules ωB97M-V (7%) and CCSD(T) (5%) met our marks. The highest step of one atom's removal didn't predict the measured activation energies of eight whole etches of Si and SiO₂, and missed our mark. Three of those, all by halogens or their atoms, had a stage for which no path to a stable product was found, and the other five were off by 0.8 eV on average (about 80%). RPBE has no dispersion term, so can put a state that dispersion binds, as it does a large adsorbed molecule, far too high. The methods' agreement is therefore also counted without it. A value “on a cluster” is a hybrid's on the slab, corrected to the named method on a cluster that is cut from it, and so isn't independent of that hybrid's."], "members": [{"member": "HCl", "note": "It's to the lowest product found. The path's own is +0.45 eV in r²SCAN+rVV10.", "r²SCAN+rVV10": 0.36, "HSE06-D3(BJ)": 0.37, "rev-vdW-DF2": 0.29, "RPBE": -0.06, "ωB97M-V": 0.42}, {"member": "HF", "note": "It's to the lowest product found. The path's own is -0.12 eV in r²SCAN+rVV10.", "r²SCAN+rVV10": -0.2, "CCSD(T) on a cluster": -0.12, "HSE06-D3(BJ)": -0.11, "rev-vdW-DF2": -0.22, "RPBE": -0.52, "ωB97M-V": -0.13}, {"member": "H₂O", "r²SCAN+rVV10": 0.18, "CCSD(T) on a cluster": 0.24, "HSE06-D3(BJ)": 0.23, "rev-vdW-DF2": 0.12, "RPBE": -0.14, "ωB97M-V": 0.21}]}]}